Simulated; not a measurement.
{"fragment": "MoF", "formula": "MoF", "face": "Mo₃Si(110)", "about": "Part of a network of reactions for the thermal atomic layer deposition of Mo3Si on itself. The slab was cut from the crystal at rev-vdW-DF2's lattice (a = 4.891 Å), and is 6.7 Å thick, with its lowest 44% of atoms held and Si outermost. In rev-vdW-DF2 it had the lowest surface energy of 15 endings of 5 low-index faces that aren't polar, each in its smallest cell, at chemical potentials midway between those of the film's equilibria with its two neighbouring solids. In rev-vdW-DF2's tests of this slab with Cl, CO and an adatom, a finer k-mesh than the energies' moved an energy of adsorption by up to 0.008 eV (0.5%), a wider cell (where the site was the same) by 0.005 eV (0.3%), and more held layers by 0.05 eV (3.1%), where the percentages are of those energies' mean size.", "method": "Plane-wave PAW DFT. rev-vdW-DF2 made the structures and vibrations, from starts that learned potentials proposed, and r²SCAN+rVV10, optB88-vdW and RPBE are single points on those structures. optB88-vdW is close kin to rev-vdW-DF2, so their agreement shows little, and RPBE has no dispersion, so it binds large fragments too weakly. A star marks what is adsorbed. Each fragment is alone in its cell on a clean face, where a film that grows is crowded and rough. Energies are electronic, with no zero-point energy unless they say so. The slab is Mo48Si24, with its lowest 32 atoms held, in a cell of 1.35 nm² by 22.5 Å, with a dipole correction. Its k-mesh is 2×2 shifted for structures and 3×3 shifted for energies, which are extrapolated from a Gaussian smearing of 0.2 eV. Each energy had a search for lower electronic states. rev-vdW-DF2's also tested for a magnet, and the other methods have spin only where it found one. Free molecules and solids were relaxed in rev-vdW-DF2 too, in cells and meshes of their own, and each method has one cutoff for them and the slab. Atoms count as bonded within 1.22 times the sum of their covalent radii plus 0.1 Å, and hollows of different stacking aren't told apart. Wavenumbers are with the slab held still, so by the reduced mass the stretch of a bond to one of its atoms is too low, by up to about half where that atom is much the lighter.", "search": "The learned potential PET-MAD relaxed 40 starts, which were made by docking it at random sites. It then tried 16 changes to the lowest. Another learned potential relaxed 48 more starts. DFT relaxed 2 of the proposed structures.", "known_errors": ["Against 9 binding energies of H, O and small molecules on Ru, Rh and Ir, derived from measurements, the mean absolute error was 0.33 eV (29% of the mean size) in rev-vdW-DF2, 0.49 (43%) in r²SCAN+rVV10, 0.33 (29%) in optB88-vdW and 0.29 (25%) in RPBE. In rev-vdW-DF2, all of them were too strong. RPBE's error is mostly that of NH₃ and two alkanes, which it binds too weakly or not at all. In rev-vdW-DF2, 7 differences between them of over 0.2 eV (0.61 on average) were 25% off, and 100% had the right sign. So rev-vdW-DF2 missed our pass mark (0.2 eV and 25%, with differences under 50% off and 85% right in sign). Trends between faces are barely tested. No measured case had a halogen, a precursor or a large ligand, or was on Mo or a compound.", "In all 26 whole reactions that were checked against tabulated enthalpies (of metal halides, carbonyls and RuO₄), all four methods put the way from the gaseous precursor to the film too far uphill, by a mean 1.6 to 1.9 eV a molecule (47% to 57% of the mean size). Their spread doesn't show this error, and how it's shared among the steps is unknown.", "A random 75 early fragments were searched again, about three times as hard and from another seed. In rev-vdW-DF2 that found a state over 0.1 eV lower (3% of a mean formation energy) in 6 of them, by at most 0.8 eV. The larger ones among them had had about 50 to 65 starts on PET-MAD, where later ones have 112."], "first_starts_that_became_something_else_on_PET-MAD": {"Mo* + F*": 1}, "formation_energy_eV": {"reaction": "Mo(solid) + HF(g) → MoF* + 0.5 H2(g)", "rev-vdW-DF2": -0.47, "r²SCAN+rVV10": -0.48, "optB88-vdW": -0.54, "RPBE": -0.42, "range": "0.12 eV, 25% of their mean size (0.07 eV without RPBE)", "signs": "agree"}, "in_rev-vdW-DF2": {"bonded": "Mo to 3 Mo and 3 Si", "bonds_to_the_slab_Å": {"Mo1–Mo(s)": [2.46, 2.87, 2.87], "Mo1–Si(s)": [2.54, 2.73, 2.73]}, "own_bonds_Å": {"Mo1–F2": 1.9}, "bader_charge_e": 0.1, "bader_charges_e": {"Mo1": 0.73, "F2": -0.63}, "work_function_eV": {"clean": 4.7, "with_it": 5.12}, "d_band_centre_of_the_bonded_atoms_when_clean_eV": -0.36, "largest_move_of_a_slab_atom_Å": 0.16, "wavenumbers_cm-1": "53 75 108 168 190 604", "poses_and_their_eV_above_it_on_the_structures_mesh": [["Mo to 3 Mo and 3 Si", 0.0], ["Mo to 3 Mo and 3 Si; F to 1 Si", 0.43]], "structure_Å": "Mo1 0.00 0.00 0.93; F2 -0.02 -0.06 2.83; Mo(s) 0.62 -1.28 -1.56; Mo(s) -1.41 0.16 -1.56; Mo(s) 1.08 1.52 -0.67; Si(s) -1.31 2.25 0.10; Si(s) 2.55 -0.48 0.10; Si(s) -1.38 -1.95 0.07"}, "run_times": ["a search for a fragment's poses with the learned potential PET-MAD (74 atoms): 195 s on 16 vCPUs (AMD EPYC).", "relaxations with a learned potential, and not DFT (74 atoms): 3 s on one shared H100.", "rev-vdW-DF2 relaxation of a slab, 3 runs (72 to 74 atoms): 31 to 135 s each on 16 vCPUs (AMD EPYC).", "rev-vdW-DF2 single point on a slab, with a search for lower electronic states, 3 runs (72 to 74 atoms): 19 to 328 s each on 16 vCPUs (AMD EPYC).", "r²SCAN+rVV10 single point on a slab, with a search for lower electronic states, 2 runs (72 to 74 atoms): 95 to 203 s each on 16 vCPUs (AMD EPYC).", "optB88-vdW single point on a slab, with a search for lower electronic states, 2 runs (72 to 74 atoms): 30 to 75 s each on 16 vCPUs (AMD EPYC).", "RPBE single point on a slab, with a search for lower electronic states, 2 runs (72 to 74 atoms): 39 to 60 s each on 16 vCPUs (AMD EPYC).", "rev-vdW-DF2 force constants of an adsorbate by finite differences in the DFT code (74 atoms): 220 s on 16 vCPUs (AMD EPYC)."]}